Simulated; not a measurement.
{"what": "Modifying a surface, as before an etch: added N, on bare Ag(111)", "coverage": "6 N atoms in the cell, which is 6.9 per nm², or 1/2 for each (1×1) cell of the unreconstructed face", "series": "The coverage changes, through 1, 3, 4, 6, 9 and 12 in the cell.", "method": "Plane-wave PAW DFT in our DFT code, with a smooth cutoff centred on 570 eV, a shifted 4×4 mesh, a dipole correction, and Gaussian smearing of 0.2 eV, extrapolated to zero. Slabs and gases were relaxed in r²SCAN+rVV10. RPBE and rev-vdW-DF2 are single points on the r²SCAN+rVV10 structures and lattice, and of those only rev-vdW-DF2 has dispersion. The cell keeps the untreated lattice, so a modified layer can be strained. Energies have no zero-point, thermal or spin–orbit terms, and none is a barrier. Each slab's energy had a search for lower electronic states, spin-polarised ones included. Each gas is the lowest of a few shapes, in each functional's own lowest spin, which needn't be the measured ground state.", "starting_surface": "Ag₆₀, over 86.3 Å². The slab was cut from the bulk crystal, with 5 atomic layers. The lowest 2 are held at the bulk's places.", "search": "Basin hopping with short anneals, on the learned potentials PET-MAD-XS and PET-MAD-S (1.6), which have no spin, tried 8,184 structures, with the added atoms on the surface, in its bonds and beneath it. From the lowest, 200 more were tried on another learned potential. In at least one round the lowest there didn't count, as part of its layer had come off or stood too high. The lowest structures on like materials, at a lower coverage (repeated at other sites) and with other added elements were also tried here, first on a learned potential. The surface's own atoms could move, but none was added or lost. A structure didn't count if a molecule had come off, if two like added atoms had bonded, if one lay among the held atoms, or if it stood over 6 Å above the starting top. DFT calculated 15 of them and relaxed 7, with PET-MAD-S choosing the optimiser's steps. DFT ranked them without spin, apart from the few that had a search for lower states. The lowest in this cell needn't be the real surface's form, nor one that it can reach.", "known_errors": "This kind's check against measurements passed for structures, and missed for energies and levels. In r²SCAN+rVV10, 25 bond lengths of adatoms on metals, Si and Ge were off by a mean 1.3% (0.03 Å), and the commonest site was right in all 30 layers, though for I on Ni(100) the lowest structure was a rebuilt one, and not the measured overlayer. It overbound H, O, Cl and I on metals by a mean 12% of the bond to the free atom (0.41 eV in 14 cases, against a mark of 8%), and by 28% in the four with a halogen. On those 14, rev-vdW-DF2 erred by 12% and RPBE by 5%. They take the lowest calculated coverage, which can be below the measured one. In r²SCAN+rVV10, eight changes of a work function, ionisation energy or electron affinity were off by a mean 38% (0.51 eV, against a mark of 25%), and 11 of 12 measured signs were right. The largest error was 87% (2.6 eV), for O on diamond, where the search found a rebuilt layer that the real surface needn't have. Against nine measured enthalpies of reactions among main-group gases, the bare electronic energies were off by a mean 2% (0.16 eV) in r²SCAN+rVV10, 8% in RPBE, 5% in rev-vdW-DF2 and 2% in HSE06. Against four of tungsten's fluorides, which also lack spin–orbit coupling, r²SCAN+rVV10 overbound by a mean 7% (0.9 eV). Removal energies haven't been checked against measurements, and aren't etch rates. They can jump by several eV between coverages, with how well the hole heals. Of about 1,600 whose remaining atoms another calculation also reached, a fifth were over 10% lower with the rest in its lowest known form. RPBE's removal energies can be far below the others'. In one test each on Si, TiN and HfO₂, relaxing the slabs in RPBE at its own volume raised them by 1, 5 and 19% (up to 0.65 eV), which closed under a fifth of that difference. A second search, twice as hard and from another seed, ended over 0.05 eV a cell above or below the first in 3 of 78 plain overlayers, and in 33 of 76 rebuilt layers. Those 33 differed by a median 3% of the mean reaction energy (0.04 eV), and four by over 10%. On the same structures and one k-point, VASP differed from our DFT code by a mean 0.7% in both 173 reaction energies (0.01 eV) and 100 removal energies (0.03 eV). Lower structures can still have been missed. A rebuilt layer's shift of levels depends on the structure that its search ended in, which all the methods share. In 76 such layers a second search moved it by a mean 22% (0.24 eV) in r²SCAN+rVV10, and by up to 2 eV, with a change of sign. It moved 78 plain overlayers' shifts by a mean 4%, and seven of those by 0.05 to 0.5 eV. ", "lowest_structure_in_r²SCAN+rVV10": "Back bonds broken in the cell: 12. Added atoms that lie beneath a neighbour: 3. Atoms other than H, N, O, S and halogens that lie over 1.2 Å from the starting places that they best match: 12 Ag (up to 1.7 Å). With so many moved, another matching of the atoms could give far fewer broken and new bonds. New bonds among the surface's own atoms: 12 Ag–Ag. A whole plane has slid sideways, and so changed its partners.", "reaction_energies_eV (negative is downhill)": [{"reaction": "1/2 N₂(g) → N(surface)", "mean_from_the_starting_surface": {"r²SCAN+rVV10": 2.44, "RPBE": 2.97, "rev-vdW-DF2": 2.48}, "methods_on_its_sign": "they agree", "mean_from_4_to_6_in_the_cell": {"r²SCAN+rVV10": 2.1, "RPBE": 2.61, "rev-vdW-DF2": 2.14}}, {"reaction": "N(g) → N(surface)", "mean_from_the_starting_surface": {"r²SCAN+rVV10": -2.36, "RPBE": -2.09, "rev-vdW-DF2": -2.67}, "methods_on_its_sign": "they agree"}, {"reaction": "NH₃(g) → N(surface) + 3/2 H₂(g)", "mean_from_the_starting_surface": {"r²SCAN+rVV10": 3.43, "RPBE": 3.77, "rev-vdW-DF2": 3.32}, "methods_on_its_sign": "they agree"}], "taking_off_an_atom": {"about": "The energy to take one atom of the surface into the gas, alone or with ligands from within 5 Å. PET-MAD-S ranked up to 12 unlike atoms that have enough within that reach, mostly with only their own and the nearest others, and DFT relaxed what the easiest of those left behind. That had no further search, so each value is an upper bound on its reaction's energy in this cell. A lone atom was taken from a modified site. Bonds and moves are net changes, since a like atom can drop into the hole. Only these products were tried.", "from_this_surface": [{"leaves_as": "Ag(g)", "its_unpaired_electrons_in_r²SCAN+rVV10": 1, "energy_eV": {"r²SCAN+rVV10": 4.02, "RPBE": 2.65, "rev-vdW-DF2": 3.67}, "methods_on_the_sign": "they agree", "bonds_cut": {"Ag–Ag": 9, "Ag–N": 2}, "atoms_tried": 1, "largest_move_of_the_rest_Å": 0.89}], "from_the_starting_surface": [{"leaves_as": "Ag(g)", "its_unpaired_electrons_in_r²SCAN+rVV10": 1, "energy_eV": {"r²SCAN+rVV10": 3.88, "RPBE": 2.57, "rev-vdW-DF2": 3.41}, "methods_on_the_sign": "they agree", "bonds_cut": {"Ag–Ag": 9}, "atoms_tried": 1, "largest_move_of_the_rest_Å": 0.06}]}, "the_modified_layer": {"about": "All in r²SCAN+rVV10, as means over each group. For the surface's own atoms, two numbers are the values before and after the modification. Bonds are judged by distance. A back bond joins two of the starting surface's atoms, other than H and terminal groups, and counts as broken once it's 25% longer or another atom has gone into it. ICOHP (more negative for a stronger covalent bond, and not a bond energy) and the bond order ICOBI come from our DFT code's own, still provisional projection, and compare only between bonds of the same elements. Bader's charges are left out where their basins are in doubt. Löwdin's depend on the projection, and show only trends.", "added_atoms": [{"atoms": "3 N, bonded to 6 Ag, with at least one of those over 0.6 Å above it", "height_over_those_Å": 0.07, "Bader_charge_e": -1.08, "Löwdin_charge_e": -1.24, "N–Ag": {"length_Å": 2.162, "range_Å": [2.11, 2.22], "ICOHP_eV": -1.96, "ICOBI": 0.26}}, {"atoms": "3 N, bonded to 3 Ag", "height_over_those_Å": 1.19, "Bader_charge_e": -0.81, "Löwdin_charge_e": -0.97, "N–Ag": {"length_Å": 2.023, "ICOHP_eV": -3.4, "ICOBI": 0.53}}], "lowest_and_highest_added_atom_over_the_starting_top_Å": [-0.99, 1.46], "mean_distance_to_the_nearest_like_added_atom_Å": {"N": 4.13}, "the_surface's_atoms": [{"atoms": "9 Ag, bonded to 1 N of the added atoms", "rise_Å": -0.03, "Bader_charge_e": [0.02, 0.17], "change_of_Löwdin_charge_e": 0.18, "back_bonds_an_atom": {"before": 12.0, "kept": 11.0, "broken": 1.0, "new": {"Ag": 1.0}}, "kept_back_bonds": {"to": "Ag", "length_Å": [2.88, 2.914], "ICOHP_eV": [-0.6, -0.54], "ICOBI": [0.083, 0.077]}}, {"atoms": "9 Ag, bonded to 2 N of the added atoms", "rise_Å": 0.27, "Bader_charge_e": [-0.02, 0.38], "change_of_Löwdin_charge_e": 0.47, "back_bonds_an_atom": {"before": 9.0, "kept": 8.0, "broken": 1.0, "new": {"Ag": 1.0}}, "kept_back_bonds": {"to": "Ag", "length_Å": [2.882, 2.939], "ICOHP_eV": [-0.63, -0.38], "ICOBI": [0.102, 0.055]}}], "broken_back_bonds_in_the_cell": 12}, "levels_eV": {"work_function_before_and_after": {"r²SCAN+rVV10": [4.5, 6.03], "RPBE": [4.26, 5.69], "rev-vdW-DF2": [4.74, 6.12]}, "its_change": {"r²SCAN+rVV10": 1.53, "RPBE": 1.43, "rev-vdW-DF2": 1.38}}, "other_structures": {"others_that_r²SCAN+rVV10_relaxed_to_within_0.01_to_0.2_eV_a_cell": 2, "some_with_other_sites_or_bonds (which needn't be the next lowest)": [{"r²SCAN+rVV10_energy_above_this_one_eV_a_cell": 0.5, "added_atoms": "2 N bonded to 4 Ag, with at least one of those over 0.6 Å above it; 2 N bonded to 5 Ag, with at least one of those over 0.6 Å above it; 1 N bonded to 4 Ag; 1 N bonded to 6 Ag, with at least one of those over 0.6 Å above it. Broken bonds of the surface's own: 15. New ones: 3."}]}, "structure": {"about": "Relaxed in r²SCAN+rVV10, in Cartesian Å, and without its 36 deepest atoms.", "cell": [[9.985, 0.0, 0.0], [-4.993, 8.648, 0.0], [0.0, 0.0, 29.0]], "added": ["N 0.83 4.32 12.85", "N 5.82 7.20 12.85", "N 5.82 1.44 12.85", "N -0.83 7.20 10.41", "N 9.15 1.44 10.41", "N 4.16 4.32 10.41"], "others": ["Ag 2.47 4.32 11.66", "Ag 0.01 5.74 11.66", "Ag -2.53 7.20 11.66", "Ag 5.01 8.62 11.66", "Ag 7.46 1.44 11.66", "Ag 5.01 2.86 11.66", "Ag 0.01 2.91 11.66", "Ag 5.01 5.79 11.66", "Ag 5.01 0.02 11.66", "Ag 7.49 4.32 11.51", "Ag 2.49 1.44 11.51", "Ag 2.49 7.20 11.51", "Ag 5.82 7.20 9.14", "Ag 0.83 4.32 9.14", "Ag 5.82 1.44 9.14", "Ag 3.30 8.59 9.02", "Ag 3.30 2.83 9.02", "Ag -1.70 5.71 9.02", "Ag 5.88 4.32 9.02", "Ag 0.89 7.20 9.02", "Ag 3.29 0.05 9.02", "Ag 8.29 2.93 9.02", "Ag 0.89 1.44 9.02", "Ag 3.29 5.81 9.02"]}, "run_times": ["r²SCAN+rVV10 relaxation of the starting surface in our DFT code, with other functionals' single points (60 atoms): 1,035 s on 16 vCPUs (AMD EPYC).", "r²SCAN+rVV10 relaxations of a gas in our DFT code, with other functionals' single points, 5 runs (1 to 4 atoms): 29 to 352 s each on 8 vCPUs (AMD EPYC, Intel Xeon).", "r²SCAN+rVV10 relaxations with the treatment undone, in our DFT code (60 atoms): 235 s on 32 vCPUs (AMD EPYC 9755).", "r²SCAN+rVV10 relaxations of the surfaces that products leave behind, in our DFT code, with other functionals' single points, 2 runs (59 to 65 atoms): 558 to 1,197 s each on 32 vCPUs (AMD EPYC).", "basin hopping on the learned potentials PET-MAD-XS and PET-MAD-S (1.6), 2 runs (66 atoms): 766 to 845 s each on 16 vCPUs (AMD EPYC, Intel Xeon).", "random changes to structures, with no calculation: 6 s on 4 vCPUs (AMD EPYC).", "relaxations with a learned potential, and not DFT, 4 runs (66 atoms): 1 to 23 s each on one shared H100.", "r²SCAN+rVV10 relaxations of a coverage's candidates in our DFT code, with other functionals' single points (66 atoms): 2,386 s on 32 vCPUs (AMD EPYC)."]}